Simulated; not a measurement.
{"formula": "Cs2TiI5", "space_group": "I4mm", "property": "orbital make-up of the electronic states", "method": {"name": "r²SCAN+U+rVV10 (U = 1.4 eV on Ti), with Löwdin's projections of the states", "program": "our DFT code", "known_error": "In our tests on eleven compounds of Cr to Ni, VASP's U, which acts on other orbitals than our DFT code's, gave the d states 1 to 9 points more of the valence edge, in one made the lowest empty state another band's, and moved the d states' centre up by up to 0.4 eV and the anion's p down by up to 0.6 in the five where those were compared, while another choice of orbitals often changes a share by 10 to 60% of itself."}, "notes": ["Our DFT code projects the states on free atoms' orbitals, made orthogonal by Löwdin's method, and our own script averages over energy, so counts and shares are approximate.", "A shell's centre is the mean energy of the middle 80% of its filled states, over all its element's atoms, and its marks are the means around their 10% and 90% points. Its count includes its share of the bonds, so a formally empty shell has one too.", "Energies are from the valence-band top, and states are counted down to −17 eV. A shell may have gaps between its marks, so its centre is a mean and needn't be a level. Weight in a distant band can pull a mark far out, and the centre too.", "The U lowers the filled states of the shell that it acts on and raises the empty ones, so these figures depend on its size.", "The shares of the highest filled and the lowest empty state are means over any states that are degenerate with them. Those within 0.3 eV can differ, since a flatter band nearby can outweigh that state.", "The rest of the states lies in shells that aren't named, such as most elements' outer s, or in no orbital, as between the atoms. Most metals' empty p shells aren't projected on, so their neighbours' counts and shares take in part of that weight.", "The empty d shell of Cs isn't projected on, so the other atoms' shares take in part of that weight.", "These states are calculated without spin–orbit coupling, which would split Cs 5p and I 5p.", "The remaining notes are on the crystal's structure and ground state.", "In our tests on five chlorides and bromides, the gap in r²SCAN with a U was up to 1.5 eV too narrow.", "r²SCAN+U+rVV10 can choose the wrong magnetic order, or give one to a crystal that really has none.", "A U can give moments to a compound with one d electron that really has none, as it does the metal SrVO₃, and VO₂, whose ions really pair."], "caution": "The crystal's structure or ground state is in some doubt; see the notes after the results.", "structure": {"cell": {"a": 8.594, "c": 10.374}, "sites": [["Cs", "4b", 0, 0.5, 0], ["Ti", "2a", 0, 0, 0.1983], ["I", "2a", 0, 0, 0.9479], ["I", "8c", 0.2257, 0.2257, 0.2518]], "relaxed_in": "r²SCAN+U+rVV10 (U = 1.4 eV on Ti)", "starting_structure": "a calculated one from the Alexandria database"}, "values": {"filled_shells": {"Cs 5p": {"electrons_per_atom": 6.0, "centre_eV": -7.87, "lower_mark_eV": -7.9, "upper_mark_eV": -7.8}, "Ti 3d": {"electrons_per_atom": 2.6, "centre_eV": -1.55, "lower_mark_eV": -3.9, "upper_mark_eV": -0.1}, "I 5p": {"electrons_per_atom": 5.5, "centre_eV": -1.79, "lower_mark_eV": -3.0, "upper_mark_eV": -0.8}}, "shares_within_0.3_eV_of_the_valence_band_top_percent": {"Ti 3d": 72, "I 5p": 26, "the rest": 2}, "shares_within_0.3_eV_of_the_conduction_band_bottom_percent": {"Ti 3d": 79, "I 5p": 17, "the rest": 4}, "shares_of_the_highest_filled_state_percent": {"Ti 3d": 70, "I 5p": 29, "the rest": 1}, "shares_of_the_lowest_empty_state_percent": {"Ti 3d": 85, "I 5p": 12, "the rest": 4}}, "ground_state": {"method": "r²SCAN+U+rVV10", "program": "our DFT code", "energy_above_hull_meV_per_atom": 61, "magnetic_order": "antiferromagnetic"}, "notes_on_the_results": {"notes": ["The highest energy at which Cs 5p holds most of the states is −7.79 eV, and the next band begins 3.90 eV above that.", "The remaining notes are on the crystal's structure and ground state.", "The spins lie 8.0 Å or more apart and hardly couple, so they would be paramagnetic at all but the lowest temperatures.", "The electrons with a U may settle in several states, and this is the lowest that a search found in this cell."]}, "run_times": {"this_property": ["Our DFT code, r²SCAN+U+rVV10 single point with density of states (16 atoms, 3×3×3 k-mesh, 294-point k-mesh for the density of states, spin-polarised): 2.7 min on 16 vCPUs (Intel Xeon)."]}}